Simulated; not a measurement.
{"formula": "Gd7YO12", "space_group": "I2_12_12_1", "property": "electronic permittivity and Born charges", "method": {"name": "HSE06 perturbation theory, with the ions held, on the structure from r²SCAN, in its magnetic order", "program": "dft", "known_error": "In our tests of HSE06 on 15 magnetic insulators, beside four in which it gave no value or didn't finish, the electronic permittivity was typically 6% from the measured one, and no crystal's mean error was much over 10%, except in two compounds of Eu, whose values were 20 and 51% too high."}, "notes": ["The indices and the reflectance, at normal incidence, hold well below the gap and above the vibrations, and the polarisability is by Clausius and Mossotti's relation.", "Tensors have x along a and y in the plane of a and b, and a Born tensor is that of the atom at its site's listed position, with a row for each direction of the field. An element's sites are numbered in the structure's order.", "The structure's stability wasn't tested in HSE06.", "The remaining notes are on the crystal's structure and ground state.", "The gap in r²SCAN is typically 20 to 30% too narrow, by our tests.", "r²SCAN can choose the wrong magnetic order, or give one to a crystal that really has none."], "caution": "The crystal's structure or ground state is in some doubt; see the notes after the results.", "structure": {"cell": {"a": 10.778, "b": 10.773, "c": 10.782}, "sites": [["Gd", "4a", 0.2183, 0, 0.25], ["Gd", "4a", 0.7194, 0, 0.25], ["Gd", "4b", 0.25, 0.7814, 0], ["Gd", "4c", 0, 0.25, 0.2177], ["Gd", "4c", 0, 0.25, 0.7192], ["Gd", "8d", 0.0003, 0.0013, 0.9992], ["Y", "4b", 0.25, 0.2821, 0], ["O", "8d", 0.0988, 0.1401, 0.3707], ["O", "8d", 0.1013, 0.3574, 0.8716], ["O", "8d", 0.1293, 0.0992, 0.6412], ["O", "8d", 0.1298, 0.4003, 0.1392], ["O", "8d", 0.1407, 0.3711, 0.5994], ["O", "8d", 0.1423, 0.131, 0.098]], "relaxed_in": "r²SCAN", "starting_structure": "a guess, made by putting other elements into another crystal's structure, and relaxing or resizing it with learned potentials"}, "values": {"electronic_permittivity": 3.67, "refractive_index": 1.92, "principal_refractive_indices": [1.916, 1.916, 1.916], "birefringence": 0.0, "reflectance_below_the_gap": 0.099, "electronic_polarisability_Å3_per_formula_unit": 35.2, "electronic_permittivity_tensor": [[3.67, 0, 0], [0, 3.67, 0], [0, 0, 3.67]], "born_charges_e": [{"site": "Gd1", "mean": 3.72, "tensor": [[3.57, 0, 0], [0, 3.63, 0.39], [0, 0.44, 3.96]]}, {"site": "Gd2", "mean": 3.72, "tensor": [[3.58, 0, 0], [0, 3.62, -0.33], [0, -0.38, 3.96]]}, {"site": "Gd3", "mean": 3.73, "tensor": [[3.97, 0, 0.42], [0, 3.58, 0], [0.36, 0, 3.64]]}, {"site": "Gd4", "mean": 3.72, "tensor": [[3.6, -0.36, 0], [-0.41, 3.99, 0], [0, 0, 3.55]]}, {"site": "Gd5", "mean": 3.72, "tensor": [[3.64, 0.33, 0], [0.41, 3.95, 0], [0, 0, 3.55]]}, {"site": "Gd6", "mean": 3.87, "tensor": [[3.86, -0.52, 0.45], [-0.47, 3.87, 0.51], [0.51, 0.47, 3.89]]}, {"site": "Y", "mean": 3.64, "tensor": [[3.87, 0, -0.37], [0, 3.48, 0], [-0.32, 0, 3.57]]}, {"site": "O1", "mean": -2.5, "tensor": [[-2.4, 0.01, -0.24], [0.05, -2.35, 0.27], [-0.2, 0.17, -2.76]]}, {"site": "O2", "mean": -2.5, "tensor": [[-2.39, -0.03, -0.22], [-0.07, -2.35, -0.29], [-0.18, -0.2, -2.75]]}, {"site": "O3", "mean": -2.51, "tensor": [[-2.77, 0.21, -0.18], [0.25, -2.41, 0.01], [-0.28, 0.05, -2.35]]}, {"site": "O4", "mean": -2.49, "tensor": [[-2.75, -0.23, -0.23], [-0.26, -2.4, 0.03], [-0.31, -0.01, -2.33]]}, {"site": "O5", "mean": -2.51, "tensor": [[-2.35, 0.28, 0.05], [0.18, -2.76, -0.22], [0, -0.25, -2.41]]}, {"site": "O6", "mean": -2.48, "tensor": [[-2.33, -0.23, 0.04], [-0.14, -2.72, 0.17], [0, 0.21, -2.4]]}]}, "ground_state": {"method": "r²SCAN", "program": "dft", "energy_above_hull_meV_per_atom": 1, "magnetic_order": "ferrimagnetic", "kind_of_order_is_decided_in_this_method": false}, "notes_on_the_results": {"notes": ["The remaining notes are on the crystal's structure and ground state.", "The magnetic order is undecided, since the lowest states are too close to rank with confidence."]}, "run_times": {"this_property": ["HSE06 single point (40 atoms, 4 k-points, spin-polarised): 81 s on 16 vCPUs (AMD EPYC).", "HSE06 DFPT permittivity and Born charges with their ground state (40 atoms, 4 k-points, spin-polarised): 20 min on 32 vCPUs (AMD EPYC).", "Together these used 11 vCPU-hours."]}}